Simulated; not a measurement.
{"material": "amorphous C₇₄Si₂₆ at 2.284 g/cm³", "family": "covalent amorphous films", "design": {"base": "C", "second": "Si", "second_percent": 26, "third": null, "third_percent": 0, "fourth": null, "fourth_percent": 0, "packing": 80}, "nominal_atomic_percent": {"C": 74.0, "Si": 26.0}, "method": "One cell of this glass, which learned potentials quenched from the melt and DFT then relaxed. One cell's values scatter about the glass's. Springs hindered gas molecules from forming while it was hot, and where there is Si they also hinder any O from bonding to C or H. The density is an input. So fast a quench leaves far more dangling bonds than a real film has, and the composition may really crystallise or unmix. VASP then calculated the cells in r²SCAN+rVV10 at one k-point, without spin. A cell counts as relaxed if no force is over 0.15 eV/Å. A learned potential proposes how the ions follow a strain or a field, and directions in which it slides are pinned. That can leave one cell's modulus a fifth too high. The moduli are Voigt's averages, an upper bound. Neighbours are counted within 0.4 Å of the sum of their covalent radii but not across four-membered rings, and their means are over the atoms other than hydrogen. The mean bond length averages each kind of bond's median, and leaves out bonds to hydrogen. The formation energy is from the elements' crystals and molecules, whose runs had their own cutoff and k-meshes, with no correction. The electrons' responses are plain r²SCAN's. The spectrum is of independent electrons on a finer mesh, with the empty bands raised by HSE06's shift. The index is at 633 nm, from ε∞ in a finite field, with that spectrum's dispersion. A defect's absorption can pull a cell's index below √ε∞.", "check_against_measurements": {"summary": "Against measurements on deposited films, at their measured densities, this method's mean error, and its root-mean-square error in a change, were: Young's modulus 15% high and 31% (9 cases, and 4 with no value); index 31% high and 76% (10 cases, and 7 with no value); dielectric constant κ 4% low and 23% (13 cases, and 1 with no value). Over amorphous materials of all sorts, they were 1% high and 2% for 50 bond lengths, and 1% high and 13% for 53 coordination numbers. The index did no better than predicting no change. No formation energy or thermal conductivity was compared.", "properties": {"Young's modulus": {"bar": "missed, with an error in a change of 31%, against a bar of 22% and 143% for predicting no change", "least_change_taken_as_resolved": "37%"}, "dielectric constant κ": {"bar": "missed, with an error in a change of 23%, against a bar of 15% and 40% for predicting no change", "least_change_taken_as_resolved": "27%"}, "mean bond length": {"bar": "missed, with an error in a change of 2.7% among films, against a bar of 2% and 22% for predicting no change", "least_change_taken_as_resolved": "4%"}, "mean coordination number": {"bar": "missed, with an error in a change of 13% (15% among films), against a bar of 10% and 69% for predicting no change", "least_change_taken_as_resolved": "17%"}}, "failed": {"refractive index": "an error in a change of 76%, against a bar of 3.5% and 18% for predicting no change"}}, "atoms_in_the_cell": {"C": 74, "Si": 26}, "density_g_per_cm3": 2.284, "youngs_modulus_gpa": 187.603, "mean_coordination": 3.36, "mean_bond_length_angstrom": 1.709, "formation_energy_ev_per_atom": 0.491, "pressure_gpa": 0.06, "bulk_modulus_gpa": 121.229, "shear_modulus_gpa": 75.519, "hse06_gap_between_levels_at_gamma_ev": 0.464, "failures": ["It gave no response to a field. Its gap in r²SCAN is under 0.25 eV, which is too narrow for a finite field."], "structure_from_the_learned_potential": {"cubic_cell_side_angstrom": 10.558, "positions_angstrom": {"C": [[1.314, 4.264, 0.291], [3.615, 2.752, 7.967], [0.109, 0.697, 10.351], [0.36, 2.681, 8.74], [7.31, 10.386, 1.253], [1.242, 4.801, 9.546], [0.687, 2.038, 9.958], [9.98, 2.871, 5.393], [5.357, 6.802, 6.449], [7.61, 3.933, 3.906], [4.603, 6.576, 10.209], [4.867, 7.422, 0.805], [0.494, 7.122, 0.231], [5.645, 9.101, 3.442], [7.706, 0.008, 10.532], [3.143, 1.398, 8.089], [3.705, 8.284, 5.154], [1.591, 4.394, 2.755], [1.361, 0.903, 1.885], [8.471, 4.277, 7.874], [0.941, 8.588, 2.579], [4.801, 1.023, 1.909], [6.05, 8.321, 4.668], [6.094, 3.355, 5.767], [0.27, 8.497, 0.224], [4.058, 1.316, 10.239], [1.668, 4.377, 6.035], [4.17, 0.495, 0.824], [5.011, 7.767, 5.439], [3.421, 0.604, 9.215], [9.136, 6.731, 6.024], [4.578, 2.611, 10.091], [0.93, 3.956, 8.473], [6.065, 2.776, 2.784], [6.612, 1.803, 3.7], [0.777, 6.433, 1.441], [7.365, 8.117, 5.055], [8.408, 7.994, 2.585], [1.891, 3.014, 2.799], [3.732, 9.693, 0.467], [1.246, 5.039, 1.512], [3.781, 6.845, 9.152], [10.498, 6.504, 3.809], [5.623, 5.396, 10.004], [5.178, 3.193, 0.648], [8.288, 6.617, 2.488], [6.234, 7.312, 1.256], [10.016, 7.414, 5.003], [0.691, 0.116, 1.017], [9.181, 5.802, 3.269], [0.609, 9.26, 1.34], [6.717, 4.006, 2.822], [1.71, 9.162, 3.787], [6.547, 4.875, 1.719], [6.669, 6.324, 6.582], [8.832, 4.611, 3.945], [4.514, 3.322, 8.884], [0.775, 4.631, 7.145], [2.116, 2.189, 4.033], [4.75, 3.165, 5.557], [9.928, 4.018, 4.666], [7.123, 6.186, 1.661], [7.739, 7.047, 5.939], [1.297, 2.838, 0.413], [4.255, 8.82, 2.85], [1.586, 2.259, 1.655], [5.25, 2.37, 1.772], [3.242, 8.707, 3.866], [5.762, 4.478, 0.635], [3.222, 9.774, 9.697], [7.173, 2.729, 4.798], [4.152, 8.612, 1.329], [0.613, 7.201, 2.638], [5.324, 4.608, 8.669]], "Si": [[9.703, 5.527, 7.303], [8.469, 0.578, 7.496], [1.324, 0.476, 3.633], [5.292, 0.416, 3.586], [2.691, 8.246, 8.791], [0.745, 8.662, 5.462], [9.071, 2.673, 8.495], [6.891, 8.81, 2.046], [3.77, 1.688, 4.847], [0.925, 4.984, 4.375], [2.29, 0.669, 6.648], [6.772, 4.56, 7.284], [0.065, 10.22, 7.082], [8.883, 8.696, 4.167], [8.576, 1.73, 5.542], [4.265, 5.847, 7.671], [1.21, 2.5, 5.645], [9.536, 0.337, 3.959], [7.268, 6.592, 10.18], [7.932, 9.37, 9.107], [10.3, 9.629, 9.341], [2.67, 8.757, 6.575], [0.808, 6.535, 9.075], [3.416, 4.023, 6.599], [8.062, 1.183, 2.377], [8.78, 1.537, 0.048]]}}, "structure_relaxed_by_dft": {"cubic_cell_side_angstrom": 10.558, "positions_angstrom": {"C": [[1.318, 4.272, 0.302], [3.626, 2.741, 7.963], [0.135, 0.714, 10.368], [0.368, 2.658, 8.737], [7.313, 10.396, 1.264], [1.229, 4.805, 9.548], [0.729, 2.033, 9.958], [9.959, 2.86, 5.412], [5.369, 6.804, 6.454], [7.582, 3.964, 3.913], [4.597, 6.56, 10.165], [4.844, 7.414, 0.783], [0.442, 7.13, 0.243], [5.646, 9.085, 3.441], [7.704, 0.01, 10.527], [3.153, 1.384, 8.086], [3.726, 8.29, 5.184], [1.579, 4.395, 2.763], [1.444, 0.899, 1.878], [8.468, 4.253, 7.868], [0.938, 8.588, 2.59], [4.793, 1.018, 1.912], [6.069, 8.324, 4.662], [6.085, 3.351, 5.769], [0.214, 8.512, 0.251], [4.092, 1.287, 10.224], [1.66, 4.363, 6.046], [4.179, 0.467, 0.82], [5.029, 7.778, 5.453], [3.447, 0.584, 9.203], [9.136, 6.741, 6.054], [4.6, 2.591, 10.078], [0.906, 3.956, 8.484], [6.018, 2.811, 2.793], [6.621, 1.814, 3.675], [0.732, 6.433, 1.453], [7.381, 8.13, 5.065], [8.399, 8.005, 2.592], [1.906, 3.025, 2.801], [3.708, 9.672, 0.464], [1.222, 5.043, 1.524], [3.812, 6.86, 9.094], [10.497, 6.517, 3.838], [5.633, 5.389, 9.967], [5.165, 3.201, 0.642], [8.297, 6.637, 2.479], [6.248, 7.338, 1.162], [10.039, 7.422, 5.021], [0.728, 0.122, 1.034], [9.17, 5.814, 3.294], [0.608, 9.272, 1.356], [6.67, 4.045, 2.837], [1.717, 9.145, 3.805], [6.539, 4.897, 1.708], [6.676, 6.323, 6.584], [8.821, 4.62, 3.96], [4.532, 3.305, 8.87], [0.759, 4.622, 7.168], [2.126, 2.199, 4.045], [4.735, 3.165, 5.533], [9.91, 4.016, 4.687], [7.204, 6.169, 1.573], [7.751, 7.061, 5.957], [1.34, 2.848, 0.411], [4.238, 8.772, 2.85], [1.634, 2.264, 1.653], [5.22, 2.378, 1.778], [3.245, 8.714, 3.867], [5.751, 4.486, 0.622], [3.205, 9.75, 9.698], [7.158, 2.738, 4.797], [4.115, 8.563, 1.326], [0.588, 7.212, 2.656], [5.331, 4.598, 8.652]], "Si": [[9.704, 5.512, 7.314], [8.454, 0.56, 7.478], [1.336, 0.463, 3.627], [5.31, 0.425, 3.601], [2.651, 8.214, 8.799], [0.749, 8.665, 5.478], [9.06, 2.661, 8.522], [6.886, 8.808, 2.025], [3.769, 1.673, 4.857], [0.912, 4.979, 4.392], [2.277, 0.691, 6.647], [6.775, 4.542, 7.263], [0.061, 10.23, 7.084], [8.901, 8.698, 4.169], [8.552, 1.73, 5.52], [4.281, 5.842, 7.638], [1.194, 2.53, 5.64], [9.539, 0.346, 3.942], [7.237, 6.631, 10.167], [7.932, 9.389, 9.098], [10.301, 9.653, 9.37], [2.672, 8.741, 6.582], [0.841, 6.552, 9.1], [3.419, 4.008, 6.598], [8.042, 1.183, 2.384], [8.801, 1.542, 0.075]]}}, "run_times": ["melt and quenches on learned NEPs in LAMMPS, and an anneal on PET-MAD-S 1.6, 6 runs (100 atoms): 6,305 to 7,276 s each on 4 vCPUs (AMD EPYC).", "r²SCAN+rVV10 relaxation in VASP, 6 runs (100 atoms): 384 to 872 s each on 16 vCPUs (AMD EPYC).", "r²SCAN response to a field in VASP, with no result, 3 runs: 92 to 97 s each on 16 vCPUs (AMD EPYC).", "r²SCAN+rVV10 elastic constants in VASP, 6 runs (100 atoms): 699 to 1,210 s each on 16 vCPUs (AMD EPYC, Intel Xeon).", "HSE06 levels in VASP, 4 runs (100 atoms): 81 to 232 s each on 16 vCPUs (AMD EPYC, Intel Xeon).", "r²SCAN optical spectrum in VASP, 4 runs (100 atoms): 422 to 500 s each on 16 vCPUs (AMD EPYC).", "r²SCAN response to a field in VASP (100 atoms): 3,805 s on 16 vCPUs (AMD EPYC).", "r²SCAN+rVV10 force constants in VASP (100 atoms): 713 s on 16 vCPUs (AMD EPYC)."]}